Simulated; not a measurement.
{"formula": "GaGeO3", "space_group": "P-31m", "property": "phonon spectrum", "method": {"name": "harmonic phonons by finite displacements in r²SCAN", "program": "The DFT code for the forces and phonopy 4.13 for the interpolation, with our own scripts for the force constants and sums", "known_error": "In our tests of r²SCAN on insulators without moments, the highest optical frequency at Γ, without any longitudinal shift, was typically 1.3% from the measured one (91 crystals) and the entropy at 298 K 1.2% (62), with nine in ten within about 6 and 4%, but one soft polar mode was 30% too low."}, "notes": ["The force constants are from frozen waves at 8 distinct wavevectors, on a superlattice that is at least 15 Å across.", "The LO–TO splitting is from Born charges and ε∞ found by perturbation theory with r²SCAN.", "The sums over the modes are given whether or not the crystal survives to each temperature, and leave out anharmonicity and thermal expansion.", "An instability between the calculated wavevectors could be missed, as could a weak one to a uniform strain.", "The Debye temperature is that of a Debye spectrum with the same mean frequency, and can lie far from the usual one, which rests on the sound waves.", "The dispersion's lines are in the reciprocal axes of the conventional cell, and run from Γ up to the wave that doubles the primitive cell. A point with * is interpolated, which is least sure for the lowest branches, and can make a real mode imaginary. At ζ = 0 the longitudinal modes have their shift for that direction.", "The remaining notes are on the crystal's structure and ground state.", "The gap in r²SCAN is typically 20 to 30% too narrow, by our tests."], "structure": {"cell": {"a": 4.956, "c": 5.845}, "sites": [["Ga", "2c", "1/3", "2/3", 0], ["Ge", "2e", 0, 0, 0.2933], ["O", "6k", 0.3378, 0, 0.1868]], "relaxed_in": "r²SCAN", "starting_structure": "a calculated one from the Alexandria database"}, "values": {"has_imaginary_modes": false, "highest_frequency_cm-1": 798, "optical_frequencies_at_gamma_cm-1": [144, 182, 182, 208, 247, 247, 266, 266, 320, 320, 341, 353, 353, 375, 458, 460, 460, 482, 492, 492, 548, 639, 639, 661, 722, 722, 797], "frequencies_at_zone_boundary_cm-1": {"A": [51, 51, 125, 146, 173, 173, 229, 239, 239, 269, 269, 336, 336, 336, 347, 347, 450, 456, 459, 459, 484, 492, 492, 547, 643, 643, 721, 721, 782, 786], "L": [84, 142, 154, 163, 174, 179, 188, 198, 231, 273, 281, 326, 334, 344, 356, 393, 394, 404, 427, 446, 509, 521, 527, 532, 653, 666, 667, 743, 779, 793], "M": [111, 117, 154, 161, 172, 186, 197, 197, 227, 257, 257, 317, 320, 358, 370, 387, 391, 393, 446, 447, 505, 514, 525, 537, 649, 650, 727, 730, 785, 789]}, "dispersion_cm-1": {"(ζ, 0, 0)": {"ζ = 0": [0, 0, 0, 144, 182, 182, 208, 247, 247, 266, 281, 320, 339, 341, 353, 353, 375, 458, 460, 460, 482, 492, 538, 548, 639, 661, 722, 722, 785, 797], "ζ = 1/4*": [57, 85, 137, 142, 184, 190, 206, 215, 216, 268, 275, 321, 322, 351, 364, 374, 375, 432, 452, 453, 493, 516, 527, 541, 642, 656, 725, 728, 780, 795], "ζ = 1/2": [111, 117, 154, 161, 172, 186, 197, 197, 227, 257, 257, 317, 320, 358, 370, 387, 391, 393, 446, 447, 505, 514, 525, 537, 649, 650, 727, 730, 785, 789]}, "(ζ, ζ, 0)": {"ζ = 0": [0, 0, 0, 144, 182, 182, 208, 247, 247, 266, 281, 320, 339, 341, 353, 353, 375, 458, 460, 460, 482, 492, 538, 548, 639, 661, 722, 722, 785, 797], "ζ = 1/3*": [127, 127, 141, 156, 156, 170, 191, 191, 242, 270, 270, 290, 350, 350, 374, 382, 387, 387, 448, 455, 498, 498, 535, 535, 648, 648, 710, 768, 768, 784], "ζ = 1/2": [111, 117, 154, 161, 172, 186, 197, 197, 227, 257, 257, 317, 320, 358, 370, 387, 391, 393, 446, 447, 505, 514, 525, 537, 649, 650, 727, 730, 785, 789]}, "(0, 0, ζ)": {"ζ = 0": [0, 0, 0, 144, 182, 182, 247, 247, 253, 266, 266, 320, 320, 341, 353, 353, 444, 458, 460, 460, 482, 492, 492, 548, 639, 639, 722, 722, 770, 797], "ζ = 1/4*": [39, 39, 83, 145, 176, 176, 242, 242, 243, 269, 269, 324, 324, 339, 353, 353, 447, 457, 459, 459, 483, 492, 492, 547, 641, 641, 721, 721, 773, 795], "ζ = 1/2": [51, 51, 125, 146, 173, 173, 229, 239, 239, 269, 269, 336, 336, 336, 347, 347, 450, 456, 459, 459, 484, 492, 492, 547, 643, 643, 721, 721, 782, 786]}}, "density_of_states": {"bin_width_cm-1": 40, "percent_of_modes": [0, 1, 4, 6, 12, 5, 6, 4, 8, 10, 3, 6, 7, 6, 0, 0, 7, 2, 4, 7]}, "mean_frequency_cm-1": 395, "mean_frequency_by_element_cm-1": {"Ga": 240, "Ge": 277, "O": 486}, "debye_temperature_of_the_mean_frequency_K": 758, "widest_gap_cm-1": 91, "branch_groups": [{"branches": 24, "range_cm-1": [0, 548], "kinetic_energy_percent": {"O": 53, "Ga": 25, "Ge": 23}}, {"branches": 6, "range_cm-1": [639, 798], "kinetic_energy_percent": {"O": 90}}], "zero_point_energy_meV_per_atom": 73.5, "vibrational_free_energy_meV_per_atom": {"50 K": 73, "100 K": 72, "200 K": 65, "298 K": 51, "600 K": -26, "1000 K": -183}, "vibrational_entropy_J_per_K_mol_atoms": {"50 K": 0.7, "100 K": 3.4, "200 K": 10.4, "298 K": 16.8, "600 K": 31.4, "1000 K": 43.4}, "isochoric_heat_capacity_J_per_K_mol_atoms": {"50 K": 1.9, "100 K": 6.4, "200 K": 13.9, "298 K": 18.2, "600 K": 22.8, "1000 K": 24.1}, "isochoric_specific_heat_at_298_K_J_per_g_K": 0.478, "mean_on_site_force_constant_N_per_m": {"Ga": 295, "Ge": 451, "O": 256}, "rms_displacement_along_one_axis_at_298_K_Å": {"Ga": 0.067, "Ge": 0.06, "O": 0.075}, "rms_displacement_along_one_axis_at_0_K_Å": {"Ga": 0.036, "Ge": 0.034, "O": 0.052}, "rms_displacement_by_axis_at_298_K_Å": {"Ga": {"c": 0.08, "perpendicular to c": 0.059}, "Ge": {"c": 0.058, "perpendicular to c": 0.062}, "O": {"c": 0.084, "perpendicular to c": 0.069}}}, "ground_state": {"method": "r²SCAN", "program": "dft", "energy_above_hull_meV_per_atom": 44, "magnetic_order": "none"}, "notes_on_the_results": {"notes": ["The optical frequencies at Γ are without the shift of the longitudinal modes, which takes none above the highest.", "The zone's boundary is listed only where a wave doubles the cell. The softest mode there has 40% of its kinetic energy on Ga, 34% on Ge and 27% on O, and moves the atoms mostly perpendicular to c."]}, "run_times": {"this_property": ["r²SCAN single point, 9 runs (10 atoms, 192 k-points): 12 to 27 s each on 4 vCPUs (AMD EPYC), summing to 3.3 min.", "r²SCAN single point, 52 runs: from 11 s (20 atoms, 96 k-points) to 74 s (30 atoms, 4×4×4 k-mesh) on 16 vCPUs, summing to 24 min.", "r²SCAN DFPT permittivity and Born charges with their ground state (10 atoms, 81 k-points, further k-points of its own for the field's response): 28 s on 4 vCPUs (Intel Xeon 6975P-C).", "phonopy, phonon spectrum and thermal properties from given force constants (10 atoms): 4 s on 4 vCPUs (AMD EPYC).", "phonopy, phonon density of states from given force constants (10 atoms): 3 s on 4 vCPUs (AMD EPYC).", "phonopy, phonon dispersion from given force constants (10 atoms): 2 s on 4 vCPUs (AMD EPYC).", "Together these used 6.7 vCPU-hours."]}}